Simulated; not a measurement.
{"formula": "RbHg2Cl5", "space_group": "P2_1/m", "property": "electric field gradients and quadrupole couplings", "method": {"name": "r²SCAN+rVV10", "program": "dft", "known_error": "These runs use's own PAW data, which differ from the ground state's."}, "notes": ["The gradients are for atoms at rest. Vzz is the tensor's principal value of largest size. A coupling is the size of eQVzz/h, for the isotope's tabulated quadrupole moment Q (Stone, IAEA, INDC(NDS)-0833, 2021). A site's number counts its element's sites in the structure's order.", "Spin–orbit coupling is left out, which can move the gradients at and beside Hg. In our tests it moved some heavy elements' by next to nothing, and Bi's in Bi₂Se₃ by over half.", "The remaining notes are on the crystal's structure and ground state.", "The gap of a halide in r²SCAN+rVV10 is typically 25 to 35% too narrow, by our tests."], "structure": {"cell": {"a": 7.986, "b": 5.793, "c": 10.194, "beta": 104.74}, "sites": [["Rb", "2e", 0.0506, 0.25, 0.2517], ["Hg", "2e", 0.5413, 0.25, 0.8767], ["Hg", "2e", 0.6477, 0.25, 0.4327], ["Cl", "2e", 0.2482, 0.25, 0.8687], ["Cl", "2e", 0.3987, 0.25, 0.561], ["Cl", "2e", 0.4644, 0.25, 0.203], ["Cl", "2e", 0.8405, 0.25, 0.9117], ["Cl", "2e", 0.9312, 0.25, 0.5753]], "relaxed_in": "r²SCAN+rVV10", "starting_structure": "a calculated one from the Open Quantum Materials Database"}, "values": {"sites": {"Rb": {"Vzz_1e21_V_per_m2": 2.69, "asymmetry": 0.26, "isotope": "87Rb", "quadrupole_coupling_size_MHz": 8.69, "highest_NQR_line_MHz": 4.39}, "Hg1": {"Vzz_1e21_V_per_m2": -54.3, "asymmetry": 0.18, "Vzz_axis": "towards a neighbouring Cl", "isotope": "201Hg", "quadrupole_coupling_size_MHz": 508, "highest_NQR_line_MHz": 256}, "Hg2": {"Vzz_1e21_V_per_m2": -35.5, "asymmetry": 0.51, "Vzz_axis": "towards a neighbouring Cl", "isotope": "201Hg", "quadrupole_coupling_size_MHz": 332, "highest_NQR_line_MHz": 173}, "Cl1": {"Vzz_1e21_V_per_m2": 23.7, "asymmetry": 0.11, "isotope": "35Cl", "quadrupole_coupling_size_MHz": 46.9, "highest_NQR_line_MHz": 23.5}, "Cl2": {"Vzz_1e21_V_per_m2": -5.45, "asymmetry": 0.56, "isotope": "35Cl", "quadrupole_coupling_size_MHz": 10.8, "highest_NQR_line_MHz": 5.66}, "Cl3": {"Vzz_1e21_V_per_m2": 14.2, "asymmetry": 0.34, "isotope": "35Cl", "quadrupole_coupling_size_MHz": 28.1, "highest_NQR_line_MHz": 14.3}, "Cl4": {"Vzz_1e21_V_per_m2": 23.0, "asymmetry": 0.04, "isotope": "35Cl", "quadrupole_coupling_size_MHz": 45.4, "highest_NQR_line_MHz": 22.7}, "Cl5": {"Vzz_1e21_V_per_m2": 21.5, "asymmetry": 0.0, "isotope": "35Cl", "quadrupole_coupling_size_MHz": 42.5, "highest_NQR_line_MHz": 21.2}}}, "ground_state": {"method": "r²SCAN+rVV10", "program": "dft", "energy_above_hull_meV_per_atom": 20, "magnetic_order": "none"}, "notes_on_the_results": {"notes": ["We haven't compared a gradient at Hg1 and Hg2 with measurement, so the known error doesn't cover it."]}, "run_times": {"this_property": ["r²SCAN+rVV10 single point with electric field gradients (16 atoms, 96 k-points): 53 s on 4 vCPUs (Intel Xeon)."]}}